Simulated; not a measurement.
{"material": "amorphous Sb₁₂Ge₁₁As₆Te₇₁", "nominal_atomic_percent": {"As": 6.0, "Ge": 11.0, "Sb": 12.0, "Te": 71.0}, "how_its_cells_were_made": "A learned potential (a NEP) cooled 6 melts of about 100 atoms (starting temperature 1200 K) at 0.7 K/ps, under 0.3 GPa, and another, PET-MAD, annealed them. VASP, in r²SCAN+rVV10 without spin, then relaxed each glass's atoms and volume at 0 K. The melts were cooled under a load, which was chosen to bring six trial glasses near their measured densities. So fast a quench leaves more disorder than a real glass has, and the composition may really crystallise or unmix.", "cell": "Number 1 of 6. One cell's values scatter about the glass's.", "atoms_in_the_cell": {"As": 6, "Ge": 11, "Sb": 12, "Te": 71}, "structure": {"method": "A learned potential's quench, last relaxed in r²SCAN+rVV10 by our DFT code.", "cubic_cell_side_angstrom": 15.088, "positions_angstrom": {"As": [[10.94, 5.8, 14.22], [12.36, 5.37, 7.29], [9.9, 14.53, 1.99], [12.23, 0.35, 1.53], [5.46, 14.07, 3.97], [7.39, 12.45, 4.03]], "Ge": [[0.34, 1.68, 2.12], [2.32, 12.21, 5.41], [13.79, 9.11, 13.56], [9.07, 7.48, 11.08], [3.9, 1.87, 11.47], [0.64, 3.62, 5.44], [14.27, 7.26, 4.9], [10.39, 11.91, 11.38], [4.25, 12.92, 12.08], [6.81, 10.35, 11.92], [5.74, 10.55, 4.19]], "Sb": [[4.18, 11.16, 8.73], [12.02, 8.14, 2.18], [10.06, 3.67, 9.92], [8.61, 0.2, 6.91], [6.46, 3.79, 7.29], [1.08, 8.43, 1.53], [3.6, 7.85, 5.77], [7.22, 6.17, 3.59], [11.04, 13.13, 7.25], [2.62, 9.69, 12.75], [5.22, 2.71, 2.43], [9.93, 1.95, 13.84]], "Te": [[1.17, 14.22, 2.27], [12.99, 11.57, 11.88], [8.87, 4.5, 13.13], [10.21, 10.38, 4.11], [1.33, 5.89, 4.27], [1.37, 5.96, 12.72], [0.15, 0.32, 11.26], [3.86, 4.2, 8.64], [3.63, 0.02, 13.36], [5.48, 5.7, 11.09], [5.98, 9.35, 6.52], [1.9, 10.25, 7.17], [2.78, 6.86, 8.27], [14.03, 6.88, 0.4], [13.99, 13.24, 7.92], [5.77, 8.68, 2.31], [14.94, 4.23, 7.92], [8.51, 1.82, 1.51], [4.35, 13.61, 6.31], [11.99, 2.16, 11.59], [10.62, 14.86, 4.49], [6.39, 12.99, 10.52], [0.21, 8.15, 11.38], [7.84, 5.96, 8.54], [11.0, 8.06, 12.89], [2.15, 3.16, 14.21], [11.61, 10.4, 6.48], [12.64, 14.2, 14.31], [13.84, 7.7, 7.39], [2.63, 1.93, 5.65], [3.35, 11.15, 3.27], [3.27, 7.34, 14.3], [9.17, 12.52, 13.66], [7.42, 1.72, 9.36], [11.21, 10.37, 0.11], [12.25, 5.9, 3.99], [11.7, 12.05, 2.36], [7.91, 12.61, 7.15], [14.4, 2.95, 14.88], [6.98, 7.48, 12.9], [6.07, 0.87, 0.39], [4.74, 11.25, 14.03], [2.21, 12.19, 10.63], [6.22, 5.01, 1.19], [0.1, 13.45, 4.71], [4.96, 5.32, 5.08], [11.83, 6.0, 9.78], [1.71, 0.59, 7.91], [9.12, 10.02, 10.01], [5.74, 3.36, 12.67], [7.16, 12.28, 1.33], [9.67, 6.7, 1.3], [13.76, 10.88, 9.34], [0.72, 10.7, 14.93], [0.33, 14.35, 13.83], [4.53, 1.03, 9.04], [1.39, 2.82, 11.29], [2.48, 3.46, 1.99], [9.68, 6.33, 6.3], [4.88, 9.0, 10.45], [11.62, 2.86, 0.87], [13.93, 1.64, 8.17], [8.92, 4.02, 4.93], [11.22, 2.62, 7.55], [13.41, 4.41, 12.44], [14.58, 9.57, 3.77], [10.42, 14.07, 9.96], [8.29, 9.67, 1.11], [13.89, 2.26, 4.23], [6.67, 1.09, 5.01], [7.69, 14.6, 12.52]]}}, "density": {"method": "The volume that VASP's r²SCAN+rVV10 gave after the learned potential's quench.", "known_error": "It was about 4% under the measured density in 32 chalcogenide glasses and films.", "g_per_cm3": 5.69}, "thermal_conductivity": {"method": "Calculated by the harmonic theory of Allen and Feldman, in r²SCAN+rVV10 without spin, by our plane-wave PAW DFT code. That relaxed the cell's atoms again at its volume, to 0.003 eV/Å, and found its force constants by perturbation theory, at 300 eV and Γ. They were interpolated to 4×4×4 wavevectors, with the long-ranged forces of the Born charges. A mode's diffusivity sums its couplings to the others by the heat flux, and we gave that sum's delta function a Gaussian's standard deviation of 0.27 meV, which is four spacings of the lower half of the modes. The modes have Bose–Einstein statistics, and the structure is frozen at every temperature. Anharmonicity, the long free paths of sound waves, any electrons' heat and a film's interfaces are left out.", "known_error": "It usually reads low, and it failed its check on changes. For about 35 chalcogenide glasses and films at room temperature, it gave a median of about 0.75 of the measured value, and 0.6 to 1.15 for eight in ten. Most bulk selenides read about 0.7, as did Ge₂Sb₂Te₅, the best-measured film, while one laboratory's films and two Te-rich glasses mostly read high. It followed the changes among bulk Ge–Ga–Se glasses, but among like tellurides it did worse than assuming none. Other temperatures are unchecked, and many such glasses soften or crystallise below 600 K.", "cautions": ["Some of these results are doubtful; see the notes after them."], "at_300_k_w_per_m_k": 0.157, "along_x_y_and_z_at_300_k_w_per_m_k": [0.196, 0.139, 0.138], "by_temperature_w_per_m_k": {"100 K": 0.149, "150 K": 0.154, "200 K": 0.156, "250 K": 0.157, "300 K": 0.157, "400 K": 0.158, "500 K": 0.158, "600 K": 0.158}, "notes_on_the_results": {"cautions": ["In this cell, some interpolated modes away from Γ are imaginary, and are left out.", "In this cell, halving or doubling the Gaussian changes the value at 300 K by 13%.", "In this cell, halving or doubling the Gaussian changes the value at 100 K by 14%."]}}, "dielectric_response": {"method": "Perturbation theory in r²SCAN+rVV10 by our DFT code, on one shifted k-point, with the ions' part from the harmonic modes at Γ. One soft mode can dominate that part in a cell.", "known_error": "These weren't checked against measurements, and defect levels in a quenched cell's gap can inflate them. In 99 chalcogenide cells the electronic constant was a median 6% above that of a method in VASP, and the static one 9%. In this cell, the program warned that the k-points may be too few for this response.", "electronic_dielectric_constant": 21.0, "static_dielectric_constant": 45.0, "mean_born_charges_e": {"As": 1.81, "Ge": 2.3, "Sb": 3.58, "Te": -1.11}}, "run_times": ["r²SCAN+rVV10 relaxation, perturbation theory with a field and Allen–Feldman sums in our DFT code (100 atoms): 3,231 s on 16 vCPUs (AMD EPYC)."]}